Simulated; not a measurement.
{"formula": "Mg2Ni2Zn", "space_group": "P4/mbm", "property": "plasma frequency and Fermi velocity", "method": {"name": "r²SCAN", "program": "The DFT code and BoltzTraP2 26.3.1", "known_error": "In our tests on 28 metals, its plasma frequencies missed the measured ones by 13% in the median and were mostly too high, most of all in the magnets Fe and FeSn, at 1.7 and 2.6 times the measured."}, "notes": ["BoltzTraP2 interpolated the bands from 2178 irreducible k-points. The sums over the Fermi surface are at 300 K, without spin–orbit coupling. The plasma frequency is Drude's, unscreened. All electrons are taken to have one mean free path λ, which isn't calculated. Correlations that make electrons heavier are left out."], "values": {"plasma_frequency_eV": 5.05, "rms_fermi_velocity_1e5_m_per_s": 4.69, "resistivity_times_mean_free_path_1e-16_ohm_m2": 10.3, "lowest_plasma_frequency_eV": 4.39, "highest_plasma_frequency_eV": 6.15, "resistivity_times_mean_free_path_along_best_axis_1e-16_ohm_m2": 9.06, "resistivity_times_mean_free_path_along_worst_axis_1e-16_ohm_m2": 11.1}, "structure": {"cell": {"a": 6.086, "c": 3.993}, "sites": [["Mg", "4g", 0.1695, 0.6695, 0], ["Ni", "4h", 0.3666, 0.8666, 0.5], ["Zn", "2b", 0, 0, 0.5]], "relaxed_in": "r²SCAN", "starting_structure": "a calculated one from the Alexandria database"}, "ground_state": {"method": "r²SCAN", "program": "dft", "energy_above_hull_meV_per_atom": 73, "magnetic_order": "none"}, "notes_on_the_results": {"notes": ["The plasma frequency is 4.39 eV in the ab plane and 6.15 along c, with a root mean square of 5.05. On their own k-mesh, these sums have 0.66 states per eV and atom at the Fermi level.", "The resistivity times λ is 11.1 × 10⁻¹⁶ Ω m² in the ab plane and 9.06 along c, with a harmonic mean of 10.3."]}, "run_times": {"this_property": ["r²SCAN single point with band energies (10 atoms, 300 k-points, bands at 64 k-points): 23 s on 4 vCPUs (Intel Xeon).", "r²SCAN single point with band energies, 9 runs (10 atoms, 300 k-points): from 9 s to 22 s (both of those: bands at 320 k-points) on 16 vCPUs (Intel Xeon), summing to 2.2 min.", "BoltzTraP2, band interpolation and Boltzmann transport, 5 runs (10 atoms): from 5 s (5 bands, 64 irreducible k-points) to 34 s (6 bands, 2,178 irreducible k-points) on 4 vCPUs (AMD EPYC), summing to 61 s.", "Together these used 41 vCPU-minutes."]}}